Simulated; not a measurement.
{"formula": "SrY3", "space_group": "P-6m2", "property": "relaxed structure and formation energy", "method": {"name": "r²SCAN", "program": "dft", "known_error": "On alloys and other crystals with few anions or none in our tests, it missed measured formation enthalpies by 0.05 eV per atom and volumes by 1.5% on average. Its competing phases and elements may have used any of our builds. Put on one zero, their energies agreed within 0.13 meV per atom in nine of ten, but about one magnetic run in fifty ended in another state."}, "notes": ["A learned potential took the relaxation's first steps, and DFT finished it. No distortion of lower symmetry was looked for, except any that an order of spins or orbitals brings, so the crystal may be unstable against one.", "The hull is built from a list of measured and predicted phases of these elements, in the same method. Most of those were relaxed by a learned potential and then loosely by DFT, which in a few left the potential's cell as it was.", "In our tests the cohesive energies of 22 transition metals missed by 0.4 eV per atom on average, and a compound carries its elements' errors in proportion.", "The states at the Fermi level are averaged over about 0.1 eV.", "A label such as Y1 counts that element's sites, in the structure's order.", "Our list of phases has no other structure of this formula, so none was compared.", "r²SCAN can give a metal moments that are too large, or that the real one lacks, and can choose the wrong order."], "structure": {"cell": {"a": 3.751, "c": 12.255}, "sites": [["Sr", "1a", 0, 0, 0], ["Y", "1b", 0, 0, 0.5], ["Y", "2h", "1/3", "2/3", 0.2698]], "relaxed_in": "r²SCAN", "before_relaxation": {"source": "a calculated one from the Alexandria database", "space_group": "P-6m2", "cell": {"a": 3.733, "c": 12.037}, "sites": [["Sr", "1a", 0, 0, 0], ["Y", "1b", 0, 0, 0.5], ["Y", "2h", "1/3", "2/3", 0.27]]}}, "values": {"formation_energy_eV_per_atom": 0.101, "energy_above_hull_meV_per_atom": 101, "cohesive_energy_eV_per_atom": 3.44, "band_gap_eV": 0.0, "states_at_fermi_level_per_eV_per_atom": 0.82, "unenhanced_sommerfeld_coefficient_mJ_per_K2_per_mol_of_atoms": 1.93, "density_g_per_cm3": 3.94, "volume_Å3_per_atom": 37.34, "magnetic_order": "ferrimagnetic", "kind_of_order_is_decided_in_this_method": true, "net_moment_μB_per_formula_unit": 0.12, "dimensions_of_bonding": 3, "is_polar": false, "nearest_neighbours_Å": {"Y–Y": 3.56, "Sr–Sr": 3.75}, "neighbours": {"Sr": "6 Sr at 3.75 Å and 6 Y at 3.95 Å [anticuboctahedron]", "Y1": "12 Y (6 at 3.56 and 6 at 3.75 Å) [anticuboctahedron]", "Y2": "9 Y (3 at 3.56 and 6 at 3.75 Å) and 3 Sr at 3.95 Å [anticuboctahedron]"}, "lowest_mixture_of_other_formulas": [{"formula": "Y", "share_of_atoms": 0.75}, {"formula": "Sr", "share_of_atoms": 0.25}], "energy_above_that_mixture_meV_per_atom": 101}, "notes_on_the_results": {"notes": ["The formation energy is relative to fcc Sr (ferromagnetic in r²SCAN, unlike the real metal; the moments lower that metal by about 8 meV per Sr atom) and hcp Y (ferromagnetic in r²SCAN, unlike the real metal; the moments lower that metal by about 40 meV per Y atom)."]}, "run_times": {"relaxation_and_ground_state": ["The learned potential PET-MAD, first guess at the structure, which DFT may not use (4 atoms): 10 s on 4 vCPUs (Intel Xeon).", "r²SCAN single point, 10 runs: from 10 s (4 atoms, 484 k-points, light settings) to 61 s (8 atoms, 242 k-points, spin-polarised, light settings) on 4 vCPUs (AMD EPYC), summing to 4.6 min.", "r²SCAN single point, 4 runs (8 atoms, spin-polarised, light settings): from 17 s to 39 s (both of those: 288 k-points) on 16 vCPUs (AMD EPYC), summing to 99 s.", "r²SCAN relaxation, 2 runs (4 atoms, 300 k-points, spin-polarised): 29 s (5 steps) and 41 s (6 steps) on 4 vCPUs (AMD EPYC).", "r²SCAN relaxation, 3 runs (4 atoms, spin-polarised): from 21 s (300 k-points, 5 steps) to 1.7 min (1,800 k-points, 3 steps) on 16 vCPUs (AMD EPYC), summing to 2.8 min.", "r²SCAN single point with band energies (4 atoms, 1,800 k-points, bands at 184 k-points, spin-polarised): 46 s on 16 vCPUs (AMD EPYC).", "Together these used 1.8 vCPU-hours."]}}